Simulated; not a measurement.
{"formula": "RaMn(AsO4)2", "space_group": "C2/m", "property": "orbital make-up of the electronic states", "method": {"name": "r²SCAN+U (U = 1.7 eV on Mn), with Löwdin's projections of the states", "program": "our DFT code", "known_error": "In our tests on eleven compounds of Cr to Ni, VASP's U, which acts on other orbitals than our DFT code's, gave the d states 1 to 9 points more of the valence edge, in one made the lowest empty state another band's, and moved the d states' centre up by up to 0.4 eV and the anion's p down by up to 0.6 in the five where those were compared, while another choice of orbitals often changes a share by 10 to 60% of itself."}, "notes": ["Our DFT code projects the states on free atoms' orbitals, made orthogonal by Löwdin's method, and our own script averages over energy, so counts and shares are approximate.", "A shell's centre is the mean energy of the middle 80% of its filled states, over all its element's atoms, and its marks are the means around their 10% and 90% points. Its count includes its share of the bonds, so a formally empty shell has one too.", "What a shell has below the lowest energy that is counted, as in the 2s bands of N, O and F, is left out, so its count can be short.", "Energies are from the valence-band top, and states are counted down to −12 eV, or −17 for As 4s. A shell may have gaps between its marks, so its centre is a mean and needn't be a level. Weight in a distant band can pull a mark far out, and the centre too.", "The U lowers the filled states of the shell that it acts on and raises the empty ones, so these figures depend on its size.", "The shares of the highest filled and the lowest empty state are means over any states that are degenerate with them. Those within 0.3 eV can differ, since a flatter band nearby can outweigh that state.", "The rest of the states lies in shells that aren't named, such as most elements' outer s, or in no orbital, as between the atoms. Most metals' empty p shells aren't projected on, so their neighbours' counts and shares take in part of that weight.", "The empty d shell of Ra is projected on for the shares, and not for the counts.", "The d shell of Ra is wide enough to take in part of the neighbours' states, so its weight in the filled states can be too high.", "The values leave out spin–orbit coupling.", "The remaining notes are on the crystal's structure and ground state.", "Nearly all the compounds of Ra from which the hull is built are copies of like elements' compounds, so a missing competing phase is likelier than usual.", "In our tests on oxides, the gap in r²SCAN with a U missed measured ones by 0.5 eV on average, and was about as often too wide as too narrow.", "r²SCAN+U can choose the wrong magnetic order, or give one to a crystal that really has none."], "values": {"filled_shells": {"Mn 3d": {"electrons_per_atom": 4.7, "centre_eV": -3.99, "lower_mark_eV": -6.1, "upper_mark_eV": -1.3}, "As 4s": {"electrons_per_atom": 0.5, "centre_eV": -8.55, "lower_mark_eV": -9.1, "upper_mark_eV": -6.1}, "As 4p": {"electrons_per_atom": 1.2, "centre_eV": -4.64, "lower_mark_eV": -6.1, "upper_mark_eV": -2.1}, "O 2p": {"electrons_per_atom": 5.0, "centre_eV": -2.42, "lower_mark_eV": -6.2, "upper_mark_eV": -0.6}}, "shares_within_0.3_eV_of_the_valence_band_top_percent": {"O 2p": 93, "Mn 3d": 5, "the rest": 1}, "shares_within_0.3_eV_of_the_conduction_band_bottom_percent": {"Mn 3d": 51, "O 2p": 36, "As 4p": 2, "As 4s": 2, "Ra 6d": 1, "the rest": 8}, "shares_of_the_highest_filled_state_percent": {"O 2p": 90, "Mn 3d": 8, "As 4p": 1, "the rest": 1}, "shares_of_the_lowest_empty_state_percent": {"Mn 3d": 51, "O 2p": 36, "As 4p": 2, "As 4s": 1, "Ra 6d": 1, "the rest": 8}}, "structure": {"cell": {"a": 8.174, "b": 5.351, "c": 7.953, "beta": 95.27}, "sites": [["Ra", "2a", 0, 0, 0], ["Mn", "2c", 0, 0, 0.5], ["As", "4i", 0.3722, 0, 0.6869], ["O", "4i", 0.229, 0, 0.5215], ["O", "4i", 0.318, 0, 0.8835], ["O", "8j", 0.003, 0.2447, 0.3264]], "relaxed_in": "r²SCAN+U (U = 1.7 eV on Mn)", "starting_structure": "a guess, made by putting other elements into another crystal's structure, with its cell estimated from like compounds, by learned potentials and a fit to DFT's volumes"}, "ground_state": {"method": "r²SCAN+U", "program": "our DFT code", "energy_above_hull_meV_per_atom": 0, "magnetic_order": "antiferromagnetic"}, "run_times": {"this_property": ["Our DFT code, r²SCAN+U single point with density of states, 2 runs (24 atoms, 96 k-points, 588-point k-mesh for the density of states, spin-polarised): 5.1 to 5.3 min each on 16 vCPUs (Intel Xeon).", "Of these, the runs added for the analysis of the shells (methods run: r²SCAN+U) used 82 vCPU-minutes.", "Of these, the runs added for the analysis of the band edges (methods run: r²SCAN+U) used 84 vCPU-minutes.", "A calculation may also rest on runs that weren't added for it."]}}